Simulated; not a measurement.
{"formula": "Sr3Fe2ScO9", "space_group": "P-3m1", "property": "magnetic ordering temperature, exchange couplings and magnons", "method": {"name": "r²SCAN linear response, with a classical Monte Carlo", "program": "The DFT code and UppASD 6.0.2"}, "notes": ["The spins are turned slightly, with all the electrons free to relax, and the energy is mapped on E = −Σ J e·e over pairs of unit vectors, so a positive J favours parallel spins.", "The response leaves out the U with which the crystal was relaxed.", "The Curie–Weiss temperature is much rougher than an ordering temperature, and can have the wrong sign where couplings compete.", "A coupling's neighbours are the number of such pairs that an atom of its first site has, on average.", "An element's sites are numbered as they come in the structure.", "The remaining notes are on the crystal's structure and ground state.", "r²SCAN+U can choose the wrong magnetic order, or give one to a crystal that really has none."], "caution": "Some of these results are doubtful; see the notes after them.", "values": {"curie_temperature_K": 255, "mean_field_temperature_K": 390, "curie_weiss_temperature_K": 390, "model_keeps_the_order": true, "magnon_bandwidth_meV": 123, "spin_wave_stiffness_meV_Å2": 316, "exchange_stiffness_pJ_per_m": 5.0, "mean_spins_with_what_they_induce_μB": {"Fe": 3.5}, "chief_couplings": [{"pair": "Fe–Fe", "distance_Å": 3.89, "neighbours": 3, "J_meV": 31.2}, {"pair": "Fe–Fe", "distance_Å": 5.51, "neighbours": 6, "J_meV": -2.5}, {"pair": "Fe–Fe", "distance_Å": 5.53, "neighbours": 3, "J_meV": -3.7}, {"pair": "Fe–Fe", "distance_Å": 7.81, "neighbours": 3, "J_meV": 5.9}, {"pair": "Fe–Fe", "distance_Å": 11.69, "neighbours": 6, "J_meV": 1.7}, {"pair": "Fe–Fe", "distance_Å": 11.69, "neighbours": 12, "J_meV": 0.0}]}, "structure": {"cell": {"a": 5.511, "c": 6.757}, "sites": [["Sr", "1a", 0, 0, 0], ["Sr", "2d", "1/3", "2/3", 0.3266], ["Fe", "2d", "1/3", "2/3", 0.8346], ["Sc", "1b", 0, 0, 0.5], ["O", "3e", 0.5, 0, 0], ["O", "6i", 0.1734, 0.8266, 0.678]], "relaxed_in": "r²SCAN+U (U = 2.5 eV on Fe)", "starting_structure": "a calculated one from the Alexandria database"}, "ground_state": {"method": "r²SCAN+U", "program": "dft", "energy_above_hull_meV_per_atom": 25, "magnetic_order": "ferromagnetic"}, "notes_on_the_results": {"notes": ["An oxide or a halide without a gap is often a false metal, whose couplings can be far from the real crystal's.", "In this calculation it is a metal. The moment on O1 (0.10 μB) counts as induced, and not as a spin. Induced moments are by Hirshfeld's partitioning.", "All of one atom's couplings add up to: Fe +101 meV. The model fades them out between 12 and 24 Å, and each sum is of the faded ones, though the chief couplings are given whole.", "In the model this order is stable against every small turn, so no spiral, canting or other order lies lower.", "The magnons are from linear spin-wave theory without anisotropy. Their stiffness is the geometric mean of three principal values that run from 270 to 340 meV Å². The higher magnons would be broadened by the electrons' spin flips.", "The response is on a k-mesh of 486 points, with a smearing of 0.1 eV.", "A metal's distant couplings converge slowly. In our test on 142 metals of up to 16 atoms, by the force theorem, a k-mesh 1.5 times as fine, with the couplings faded out by 36 Å, changed the mean-field temperature by a median 1%. It changed those stiffnesses and magnon speeds that we would give as values by a median 3%, and one in ten by over 14%, and it reversed the order's stability against small turns in 9 of the metals.", "The remaining notes are on the crystal's structure and ground state.", "The Fe ions lie on a symmetry axis and, by a rough count from the net moment, may have their d level partly filled, and no run started from a Jahn–Teller distortion that alternates from ion to ion. So r²SCAN+U could have missed a gap that needs such a distortion, or an order of the orbitals or charges.", "The crystal comes out as a metal with its U, which suits insulators: a U favours moments, and an order of charges or orbitals that would open a gap can be missed."]}, "run_times": {"this_property": ["r²SCAN single point (15 atoms, 100 k-points, spin-polarised, light settings): 15 s on 4 vCPUs (AMD EPYC).", "r²SCAN single point with exchange couplings (15 atoms, 486 k-points, spin-polarised): 8.1 min on 4 vCPUs (Intel Xeon).", "UppASD, classical Heisenberg Monte Carlo temperature scan with the model's ground state and spin waves (2 spins and 627 couplings per cell, supercells of some thousands of spins): 3.1 min on 2 vCPUs (AMD EPYC).", "Together these used 39 vCPU-minutes."]}}